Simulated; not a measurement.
{"property": "core-level binding energies and their shifts (XPS)", "surface": "hydroxylated monoclinic HfO₂(-111), with 2.3 terminal OH and 2.3 bridging OH per nm²", "species": "NbCl5 (niobium pentachloride), adsorbed whole. Its Nb is bonded to 1 O of the surface; 2 of its Cl are each bonded to 1 Hf of the surface. It accepts 1 hydrogen bond. Within the slab 1 Hf–O and 1 O–H bonds opened and 1 Hf–O and 1 O–H bonds formed.", "structure_from": "r²SCAN+rVV10 in our DFT code relaxed it, after a search with a learned potential. It's the lowest structure found in which the adsorbate stays whole, and its reactions, which may lead lower, weren't searched for. In that functional it lies at -2.92 eV from the clean slab and the free adsorbate.", "series": ["Core levels after adsorption of the compounds MCl5 on hydroxylated monoclinic HfO₂(-111), with 2.3 terminal OH and 2.3 bridging OH per nm², changing the central atom M", "Core levels after adsorption of NbCl5 on hydroxylated crystalline oxides, changing the oxide", "Core levels after adsorption of NbCl5 on the metals, nitrides and oxides that meet in selective deposition, changing the surface", "Core levels after adsorption of NbCl5 on monoclinic HfO₂(-111), changing how the surface is ended"], "slab": "The slab was cut from the bulk crystal, with 3 trilayers, of which the lowest is held. Water was split on it, at places that were sought with the learned potential PET-MAD and ranked in r²SCAN+rVV10. Its back has the same ending, which is held too. Here its cell has 12 H, 78 O, 36 Hf, Nb and 5 Cl in all, on 1.31 nm², which makes 0.76 of the added species per nm². A terminal OH can lean over to bridge two Hf at almost no change of energy, so an adsorbate can move it. On the like face of ZrO₂ every OH is bridging.", "definition": "A binding energy is the energy that takes one electron out of that atom's core shell, with the other electrons relaxed and the nuclei held, as in the main line of an X-ray photoelectron spectrum (XPS). It counts from the clean face's vacuum level, with the substrate's own lines held where they are on the clean face, as spectra are aligned in practice. A measured spectrum counts from the sample's Fermi level, and so lies several eV lower, so it's the distances between the lines here, the substrate's included, that compare with one. A shift is this line less the other, so that a positive one is a higher binding energy. Its initial-state part is the change in the depth of the shell's Kohn–Sham level without a hole, and its final-state part is the rest, which is negative where the hole is better screened. Satellites, multiplets and vibrations are left out.", "method": "Plane-wave PAW DFT in VASP 6.6.1, in r²SCAN, HSE06 and PBEsol, all on that one structure, with a cutoff of 450 eV, real-space projectors, Gaussian smearing of 0.05 eV, the Γ point, and the Coulomb kernel cut off across the vacuum. The PAW files are H, O, Hf_sv_GW, Nb_sv and Cl_GW. Each energy is the difference of two self-consistent total energies, with and without the hole (ΔSCF). The hole is spherical and has no spin, and the rest of the core is frozen. The runs have no spin. The electron leaves the slab. Our own classical correction turns the thin slab, with a hole in every cell, into a thick solid with one hole. It treats the hole as a charge in a layered dielectric (after Komsa and Pasquarello, Phys. Rev. Lett. 110, 095505, 2013), whose permittivity is the slab's own answer to a field in r²SCAN. With a hole the bands' fillings are held, with few or no empty bands, so VASP's warnings of too few bands and of their order are expected. The energy is minimised until a step gains under 3 meV, or for at most 16 steps (twice, if those still gain over 30), in PBEsol from the ground state's orbitals, and then in each other functional from the last one's. That aims at the state which grows out of the ground state, though where the hole pulls an empty level down, electrons can drift into it. Charges are Bader's, from critic2, and count the hole's own. They're only a rough guide to a shift, since a hole makes its atom's basin swell, and the border between two atoms of one element moves easily. So a species' gain of Bader electrons overstates what the hole draws from the slab, most of all where its atom is bonded to the surface. A bond here is a distance within about 0.4 Å of the sum of two covalent radii.", "scale": "The calculation gives only differences, so each functional is made to match one measured line of each element, which no shift depends on: Nb 3d5/2 at 202.3 eV from the Fermi level in niobium (as given by the X-Ray Data Booklet), with HSE06 made to match r²SCAN on NbCl5 gas instead; Cl 2p3/2 at 207.39 eV in HCl gas (as given by Beach, 1985); Hf 4f7/2 at 14.2 eV from the Fermi level in hafnium (as given by the X-Ray Data Booklet), with HSE06 made to match r²SCAN on HfCl4 gas instead; O 1s at 539.9 eV in H2O gas (as given by Ozaki et al., 2016). ", "known_errors": "Our lab check was on OH, water and small molecules on oxides, half of them on TiO₂. r²SCAN missed 14 measured shifts between two lines of one element in one sample by 0.30 eV on average, or 11% of their mean size (HSE06 by 0.31 eV and PBEsol by 0.29 eV), and by 1.1 at most, and had the right sign in 14 of the 14 of 0.2 eV or more. It missed 4 distances between lines of unlike elements by 0.34 eV on average, or 0.16% (HSE06 by 0.26 eV and PBEsol by 0.53 eV), and by 0.5 at most. That met our own marks. It had no case like this one, with such a species on this sort of substrate, so these values' errors may be larger. A transition metal's own line in a compound is less sure: r²SCAN missed 6 measured shifts of Ti, Cr, Fe and Co between gases by 0.45 eV on average, or 18% (HSE06 by 0.30 eV). The scale of Nb and Hf is set in a metallic crystal, and carries over to other materials less well. On such scales r²SCAN's binding energies of gases were off from measurements by -0.1 to +0.1 eV for Sn, -1.2 to -0.3 eV for Ti, -1.1 to -0.3 eV for Cr, +0.3 to +0.4 eV for Fe and +0.2 to +0.9 eV for Co (at most 0.3%), and no other element was tested. A distance between such a line and another element's has that error too, and shifts between like compounds should be surer. On the molecules by which we chose the PAW files, r²SCAN's shifts differed on average from those of all-electron PySCF, whose whole core relaxes, by 0.12 eV for Nb (5%; 2 molecules; 0.08 eV in the final-state part alone), 0.09 eV for Cl (3%; 7 molecules; 0.03 eV in the final-state part alone), 0.04 eV for Hf (2%; 3 molecules; 0.25 eV in the final-state part alone) and 0.03 eV for O (2%; 8 molecules; 0.05 eV in the final-state part alone). In tests on a few insulators and semiconductors, a line moved by 0.03 eV on average and 0.16 at most with the holes twice as far apart, at the same coverage (21 holes, in PBEsol); by 0.03 eV on average and 0.10 at most with a thicker slab (9 holes, in PBEsol); by 0.01 eV on average and 0.08 at most with a finer k-mesh (15 holes, in PBEsol); by 0.03 eV on average and 0.13 at most with a cutoff of 600 eV and exact projectors (9 holes, in r²SCAN). Between our thin slabs of one compound, the distance of the substrate's own lines from each other varies by up to about 0.4 eV (0.7 in SrTiO₃). No shift of a surface species from a free molecule was checked against measurements, and such a one also has the error of the face's vacuum level. The lines are for this coverage, and include the field of the species in the other cells. In three PBEsol tests outside metals, a quarter of the coverage moved a line by 0.14 to 0.37 eV, or 14 to 27% of the species' change to the vacuum level. A line also depends on its structure: bonds 0.02 Å shorter moved one molecule's Hf 4f by 0.22 eV.", "substrate": {"about": "Its own lines are of a hole on one atom near the clean slab's middle, which is only 5 Å under its outermost atoms, moved by their initial-state shifts to the mean of that element's atoms there.", "binding_energy_eV": {"Hf 4f7/2": {"r²SCAN": 21.33, "HSE06": 21.31, "PBEsol": 20.97}, "O 1s": {"r²SCAN": 535.2, "HSE06": 535.2, "PBEsol": 535.35}}, "standard_deviation_of_those_atoms'_levels_in_r²SCAN_eV": {"Hf": 0.05, "O": 0.21}, "electronic_permittivity_in_the_slab's_middle_in_r²SCAN": 4.5, "change_of_the_vacuum_level_from_the_clean_face's_in_r²SCAN_eV": 0.59}, "lines": [{"line": "Nb 3d5/2", "atom": "Nb1", "which_is": "Nb in NbCl5, bonded to 5 Cl, and to O of the surface", "atoms_like_it_with_itself": 1, "bond_lengths_ang": {"Cl": [2.32, 2.33, 2.34, 2.51, 2.58], "surface O": [1.86]}, "height_over_the_clean_face's_outermost_heavy_atom_ang": 1.3, "doubt": "Its energy was slow to settle, probably as electrons drifted into a level that the hole pulls down. So every functional's value may include some or all of that transfer, and a measured line may be split, or lie higher. ", "binding_energy_eV": {"r²SCAN": 212.74, "HSE06": 212.9, "PBEsol": 212.11}, "shifts": [{"from": "free NbCl5's Nb bonded to 5 Cl", "eV": {"r²SCAN": -1.97, "HSE06": -1.81, "PBEsol": -2.02}, "initial-state_part_in_r²SCAN_eV": -0.6, "final-state_part_in_r²SCAN_eV": -1.37}], "in_r²SCAN": {"bader_charge_without_and_with_the_hole_e": [2.51, 2.24], "species'_gain_of_bader_electrons_with_the_hole": 0.46, "correction_for_the_hole's_images_already_included_eV": 2.68}}, {"line": "Cl 2p3/2", "atom": "Cl2", "which_is": "Cl in NbCl5, bonded to Nb, and to Hf of the surface", "atoms_like_it_with_itself": 1, "bond_lengths_ang": {"Nb": [2.58], "surface Hf": [2.81]}, "height_over_the_clean_face's_outermost_heavy_atom_ang": 0.7, "binding_energy_eV": {"r²SCAN": 203.68, "HSE06": 203.71, "PBEsol": 203.66}, "shifts": [{"from": "free NbCl5's Cl bonded to Nb (the mean of 5 such atoms, at 205.83 eV in r²SCAN, which lie from 205.43 to 206.10)", "eV": {"r²SCAN": -2.15, "HSE06": -2.16, "PBEsol": -2.17}, "initial-state_part_in_r²SCAN_eV": -1.15, "final-state_part_in_r²SCAN_eV": -1.0}], "in_r²SCAN": {"bader_charge_without_and_with_the_hole_e": [-0.67, 0.01], "species'_gain_of_bader_electrons_with_the_hole": 0.16, "correction_for_the_hole's_images_already_included_eV": 2.66}}, {"line": "Cl 2p3/2", "atom": "Cl3", "which_is": "Cl in NbCl5, bonded to Nb, and to Hf of the surface", "atoms_like_it_with_itself": 1, "bond_lengths_ang": {"Nb": [2.51], "surface Hf": [2.61]}, "height_over_the_clean_face's_outermost_heavy_atom_ang": 1.0, "binding_energy_eV": {"r²SCAN": 204.07, "HSE06": 204.13, "PBEsol": 204.06}, "shifts": [{"from": "free NbCl5's Cl bonded to Nb (the mean of 5 such atoms, at 205.83 eV in r²SCAN, which lie from 205.43 to 206.10)", "eV": {"r²SCAN": -1.76, "HSE06": -1.75, "PBEsol": -1.77}, "initial-state_part_in_r²SCAN_eV": -0.77, "final-state_part_in_r²SCAN_eV": -0.99}], "in_r²SCAN": {"bader_charge_without_and_with_the_hole_e": [-0.61, 0.03], "species'_gain_of_bader_electrons_with_the_hole": 0.19, "correction_for_the_hole's_images_already_included_eV": 2.67}}, {"line": "Cl 2p3/2", "atom": "Cl4", "which_is": "Cl in NbCl5, bonded to Nb", "atoms_like_it_with_itself": 1, "bond_lengths_ang": {"Nb": [2.33]}, "height_over_the_clean_face's_outermost_heavy_atom_ang": 3.4, "binding_energy_eV": {"r²SCAN": 203.55, "HSE06": 203.64, "PBEsol": 203.56}, "shifts": [{"from": "free NbCl5's Cl bonded to Nb (the mean of 5 such atoms, at 205.83 eV in r²SCAN, which lie from 205.43 to 206.10)", "eV": {"r²SCAN": -2.28, "HSE06": -2.23, "PBEsol": -2.28}, "initial-state_part_in_r²SCAN_eV": -1.22, "final-state_part_in_r²SCAN_eV": -1.06}], "in_r²SCAN": {"bader_charge_without_and_with_the_hole_e": [-0.52, 0.09], "species'_gain_of_bader_electrons_with_the_hole": 0.27, "correction_for_the_hole's_images_already_included_eV": 2.88}}, {"line": "Cl 2p3/2", "atom": "Cl5", "which_is": "Cl in NbCl5, bonded to Nb", "atoms_like_it_with_itself": 2, "bond_lengths_ang": {"Nb": [2.32]}, "height_over_the_clean_face's_outermost_heavy_atom_ang": 1.7, "binding_energy_eV": {"r²SCAN": 204.0, "HSE06": 204.07, "PBEsol": 203.97}, "shifts": [{"from": "free NbCl5's Cl bonded to Nb (the mean of 5 such atoms, at 205.83 eV in r²SCAN, which lie from 205.43 to 206.10)", "eV": {"r²SCAN": -1.83, "HSE06": -1.81, "PBEsol": -1.87}, "initial-state_part_in_r²SCAN_eV": -0.73, "final-state_part_in_r²SCAN_eV": -1.1}], "in_r²SCAN": {"bader_charge_without_and_with_the_hole_e": [-0.5, 0.09], "species'_gain_of_bader_electrons_with_the_hole": 0.19, "range_of_the_like_atoms'_initial-state_shifts_from_this_one_eV": [0.0, 0.19], "correction_for_the_hole's_images_already_included_eV": 2.76}}, {"line": "Hf 4f7/2", "atom": "Hf6", "which_is": "surface Hf bonded to 6 O, and to Cl of the species", "atoms_like_it_with_itself": 2, "bond_lengths_ang": {"O": [2.05, 2.07, 2.09, 2.15, 2.22, 2.29], "species Cl": [2.61]}, "height_over_the_clean_face's_outermost_heavy_atom_ang": -1.6, "binding_energy_eV": {"r²SCAN": 21.52, "HSE06": 21.52, "PBEsol": 21.13}, "shifts": [{"from": "the substrate's own line", "eV": {"r²SCAN": 0.19, "HSE06": 0.22, "PBEsol": 0.16}, "initial-state_part_in_r²SCAN_eV": 0.21, "final-state_part_in_r²SCAN_eV": -0.02}], "in_r²SCAN": {"bader_charge_without_and_with_the_hole_e": [2.64, 2.77], "correction_for_the_hole's_images_already_included_eV": 2.44}}, {"line": "O 1s", "atom": "O7", "which_is": "surface O bonded to 2 Hf, and to Nb of the species", "atoms_like_it_with_itself": 1, "bond_lengths_ang": {"Hf": [2.19, 2.29], "species Nb": [1.86]}, "height_over_the_clean_face's_outermost_heavy_atom_ang": -0.6, "binding_energy_eV": {"r²SCAN": 535.97, "HSE06": 536.0, "PBEsol": 536.03}, "shifts": [{"from": "the substrate's own line", "eV": {"r²SCAN": 0.76, "HSE06": 0.8, "PBEsol": 0.69}, "initial-state_part_in_r²SCAN_eV": 1.0, "final-state_part_in_r²SCAN_eV": -0.24}], "in_r²SCAN": {"bader_charge_without_and_with_the_hole_e": [-1.16, -0.76], "correction_for_the_hole's_images_already_included_eV": 2.64}}, {"line": "O 1s", "atom": "O8", "which_is": "surface O bonded to 2 H and Hf", "atoms_like_it_with_itself": 1, "bond_lengths_ang": {"H": [0.97, 0.97], "Hf": [2.26]}, "hydrogen_bonds": ["donated to Cl, 2.19 Å from the H"], "height_over_the_clean_face's_outermost_heavy_atom_ang": 0.4, "binding_energy_eV": {"r²SCAN": 538.86, "HSE06": 538.88, "PBEsol": 538.73}, "shifts": [{"from": "the substrate's own line", "eV": {"r²SCAN": 3.66, "HSE06": 3.68, "PBEsol": 3.38}, "initial-state_part_in_r²SCAN_eV": 1.66, "final-state_part_in_r²SCAN_eV": 2.0}], "in_r²SCAN": {"bader_charge_without_and_with_the_hole_e": [-1.34, -0.87], "correction_for_the_hole's_images_already_included_eV": 2.61}}, {"line": "Hf 4f7/2", "atom": "Hf9", "which_is": "surface Hf bonded to 7 O", "atoms_like_it_with_itself": 1, "bond_lengths_ang": {"O": "2.05 to 2.26"}, "height_over_the_clean_face's_outermost_heavy_atom_ang": -1.8, "binding_energy_eV": {"r²SCAN": 21.49, "HSE06": 21.49, "PBEsol": 21.12}, "shifts": [{"from": "the substrate's own line", "eV": {"r²SCAN": 0.17, "HSE06": 0.19, "PBEsol": 0.15}, "initial-state_part_in_r²SCAN_eV": 0.09, "final-state_part_in_r²SCAN_eV": 0.08}], "in_r²SCAN": {"bader_charge_without_and_with_the_hole_e": [2.67, 2.82], "correction_for_the_hole's_images_already_included_eV": 2.39}}], "agreement_of_the_functionals": {"shifts_whose_sign_they_agree_on": 9, "shifts_whose_sign_they_disagree_on": 0, "their_mean_span": "0.10 eV, or 6% of the shifts' mean size"}, "clean_face's_top_atoms'_binding_energies_in_r²SCAN_eV": ["O bonded to H and Hf, 0.0 Å deep: 535.96", "Hf bonded to 7 O, 1.9 Å deep: 21.28", "Hf bonded to 7 O, 2.2 Å deep: 21.59", "O bonded to H and 2 Hf, 0.6 Å deep: 536.22", "O bonded to 3 Hf, 1.3 Å deep: 534.75", "O bonded to 3 Hf, 1.2 Å deep: 535.15", "Hf bonded to 6 O, 1.9 Å deep: 21.52", "O bonded to 4 Hf, 2.8 Å deep: 535.51", "O bonded to 3 Hf, 2.0 Å deep: 534.75", "O bonded to 3 Hf, 1.7 Å deep: 535.11", "O bonded to 3 Hf, 3.2 Å deep: 535.19"], "structure": {"about": "In Å, with z along the outward normal. The atoms with lines are numbered, and the rest of the species and the slab's nearest atoms follow.", "cell_ang": [[11.87, 0.0, 0.0], [-4.945, 11.033, 0.0], [0.0, 0.0, 25.0]], "atoms": ["Nb1 0.00 0.00 0.00", "Cl2 1.20 2.20 -0.60", "Cl3 -2.27 1.01 -0.34", "Cl4 -0.24 0.99 2.10", "Cl5 -1.06 -2.02 0.39", "Hf6 -1.88 0.84 -2.91", "O7 -0.09 -0.10 -1.85", "O8 -7.59 0.63 -0.89", "Hf9 -7.95 0.54 -3.11", "Cl 2.04 -1.00 0.56", "H -8.30 0.30 -0.31", "H -7.37 1.53 -0.61", "O -7.89 0.33 -5.15", "O -0.81 -0.07 -4.40", "O -0.54 2.40 -3.11", "O -3.62 0.89 -4.08", "O -5.93 1.13 -3.08", "O -9.19 -1.06 -2.48", "O -6.84 -1.27 -3.27", "O -2.76 -1.11 -2.70", "Hf 0.92 -1.02 -3.56", "O -2.94 2.77 -2.53", "O -8.46 2.66 -2.64", "O -10.01 0.98 -3.89", "O -0.32 -2.57 -3.05", "Hf 1.42 2.96 -3.30", "H -4.30 -1.34 -0.74", "O -5.07 -1.34 -1.31", "Hf -4.85 -0.73 -3.22", "Hf -9.65 1.12 -6.01", "Hf -8.09 -2.87 -2.98", "Hf -1.67 4.26 -3.20", "Hf -4.73 2.72 -3.53", "O -1.95 1.44 -6.40"]}, "run_times": ["the ground state of a slab in VASP, in PBEsol and then r²SCAN and then HSE06, with its answer to a field (132 atoms): 3,060 s on 16 vCPUs (Intel Xeon).", "a core hole of a slab in VASP, in PBEsol and then r²SCAN and then HSE06, 9 runs (132 atoms): 1,944 to 2,998 s each on 16 vCPUs (AMD EPYC, Intel Xeon)."]}